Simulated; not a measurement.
{"formula": "HgSnS", "space_group": "Cmcm", "property": "Seebeck coefficient against doping and temperature", "of": {"carriers": "holes"}, "method": {"name": "Boltzmann equation at a constant relaxation time, on HSE06's bands with spin–orbit coupling, as our own script fitted them to its levels and r²SCAN's", "program": "The DFT code and BoltzTraP2 26.3.1", "known_error": "In our tests on five undoped semimetals at 300 K, it had the wrong sign in two, and missed the measured coefficients by 8 to 79 μV/K, while it gave another, Fe₂VAl, a false gap of about 1 eV. In later tests with the DFT code on ScAs and WSi₂, whose bands overlap by over 1 eV, it had the right signs, and missed their small coefficients by up to 7 μV/K. Our only test on a doped crystal whose bands overlap by over 0.1 eV in r²SCAN was Cu₃SbSe₄, which is really a semiconductor, and there it missed measured coefficients by up to 370 μV/K."}, "notes": ["BoltzTraP2 interpolated the bands from 697 k-points that symmetry leaves distinct, and misses further points near the edges by about 5 meV.", "Each mass is that of one parabolic band with as many holes and the same conductivity or Seebeck coefficient. Those are of the holes alone, and count the undoped crystal's own among them.", "While one sign of carrier conducts, the coefficient depends on how the relaxation time changes with energy, and not on its length. The second set of values has scattering in proportion to the density of states, which in doped crystals missed measurements by more, nearly always falling short, and sometimes had the wrong sign. Among undoped semimetals it had the measured sign in CoSi, NbP, NbAs, TaAs and ScAs, but on r²SCAN's bands not in Fe₂VAl.", "Doping only moves the Fermi level in the static crystal's bands, which is crude at 10²¹ per cm³. Phonon drag and polarons are left out, and whether the crystal can be so doped or so heated isn't calculated."], "caution": "Some of these results are doubtful; see the notes after them.", "values": {"net_doping_per_cm3": [1e+18, 1e+19, 1e+20, 1e+21], "seebeck_coefficient_microvolt_per_K": {"300 K": [-16, -16, -6, 14], "600 K": [-18, -17, -5, 27], "900 K": [-16, -15, -3, 41]}, "seebeck_coefficient_with_scattering_by_density_of_states_microvolt_per_K": {"300 K": [30, 31, 39, -2], "600 K": [32, 33, 32, -18], "900 K": [23, 23, 21, -27]}, "seebeck_coefficient_by_axis_microvolt_per_K": {"a": {"300 K": [-39, -39, -29, -6], "600 K": [-60, -60, -48, -3], "900 K": [-76, -75, -67, 4]}, "b": {"300 K": [-66, -66, -57, 23], "600 K": [-98, -98, -90, 74], "900 K": [-117, -117, -112, 104]}, "c": {"300 K": [2, 2, 8, 15], "600 K": [13, 13, 20, 28], "900 K": [27, 28, 34, 40]}}, "conductivity_over_relaxation_time_1e18_per_ohm_m_s": {"300 K": [52, 52, 48, 92], "600 K": [55, 55, 53, 92], "900 K": [60, 60, 59, 90]}, "conductivity_over_relaxation_time_by_axis_1e18_per_ohm_m_s": {"a": {"300 K": [30, 30, 25, 19], "600 K": [32, 32, 28, 21], "900 K": [35, 35, 31, 22]}, "b": {"300 K": [23, 22, 16, 6.8], "600 K": [25, 25, 19, 11], "900 K": [29, 28, 23, 15]}, "c": {"300 K": [100, 100, 100, 250], "600 K": [110, 110, 110, 240], "900 K": [120, 120, 120, 230]}}, "undoped_seebeck_coefficient_microvolt_per_K": {"300 K": -16, "600 K": -18, "900 K": -16}, "undoped_seebeck_coefficient_with_scattering_by_density_of_states_microvolt_per_K": {"300 K": 30, "600 K": 32, "900 K": 23}, "undoped_seebeck_coefficient_by_axis_microvolt_per_K": {"a": {"300 K": -39, "600 K": -60, "900 K": -76}, "b": {"300 K": -66, "600 K": -98, "900 K": -117}, "c": {"300 K": 2, "600 K": 13, "900 K": 27}}, "undoped_conductivity_over_relaxation_time_1e18_per_ohm_m_s": {"300 K": 52, "600 K": 55, "900 K": 60}, "undoped_conductivity_over_relaxation_time_by_axis_1e18_per_ohm_m_s": {"a": {"300 K": 30, "600 K": 32, "900 K": 35}, "b": {"300 K": 23, "600 K": 25, "900 K": 29}, "c": {"300 K": 100, "600 K": 110, "900 K": 120}}, "undoped_carriers_of_each_sign_per_cm3": {"300 K": 1.2e+20, "600 K": 1.4e+20, "900 K": 1.8e+20}, "fermi_level_below_the_valence_band_top_eV": {"300 K": [0.35, 0.35, 0.39, 0.76], "600 K": [0.36, 0.36, 0.4, 0.75], "900 K": [0.37, 0.38, 0.41, 0.73]}, "conductivity_mass_in_electron_masses": {"300 K": [0.097, 0.098, 0.11, 0.31], "600 K": [0.11, 0.11, 0.12, 0.31], "900 K": [0.13, 0.13, 0.14, 0.31]}, "seebeck_mass_in_electron_masses": {"300 K": [0.2, 0.2, 0.21, 0.45], "600 K": [0.22, 0.22, 0.24, 0.46], "900 K": [0.25, 0.25, 0.26, 0.48]}, "highest_power_factor_over_relaxation_time_1e10_W_per_m_K2_s": {"300 K": 1.7, "600 K": 6.9, "900 K": 15}, "doping_at_that_power_factor_per_cm3": {"300 K": 3e+20, "600 K": 1e+21, "900 K": 1e+21}, "seebeck_coefficient_at_that_power_factor_microvolt_per_K": {"300 K": 17, "600 K": 27, "900 K": 41}, "overlap_of_these_bands_eV": 0.49}, "structure": {"cell": {"a": 3.771, "b": 14.245, "c": 5.855}, "sites": [["Hg", "4a", 0, 0, 0], ["Sn", "4c", 0, 0.3249, 0.25], ["S", "4c", 0, 0.7001, 0.25]], "relaxed_in": "r²SCAN+rVV10", "starting_structure": "a calculated one from the Alexandria database"}, "ground_state": {"method": "r²SCAN+rVV10", "program": "dft", "energy_above_hull_meV_per_atom": 83, "magnetic_order": "none"}, "notes_on_the_results": {"notes": ["The bands are r²SCAN's, corrected by a fit to HSE06's own levels at 64 k-points. Near the edges the fit misses a point that is left out of it by about 11 meV, on average.", "The bands have an overlap of 0.49 eV, against an overlap of 0.49 eV in r²SCAN with spin–orbit coupling. A narrow gap or an overlap can change much with the method, and these results with it. HSE06 was made self-consistent on a thin k-mesh, which can widen a narrow gap by about 0.05 eV.", "Within 0.3 eV of their top, the valence bands have maxima at a point near k = (0.4, 0, 0) (2 valleys). Here k is in the reciprocal axes of the conventional cell. Valleys with a barrier of under 15 meV between them count as one.", "If the real crystal has a gap, even HSE06 may leave it too narrow or closed, since the structure was relaxed without one, which can move the bonds that set it.", "The undoped crystal's own electrons and holes change the coefficient by 10 μV/K or more up to 10²⁰ per cm³ at 300 K, up to 10²⁰ at 600 K and up to 10²⁰ at 900 K, and the second set's often at heavier doping and lower temperature too. Those values, of which some even have their sign reversed, hang on the overlap, and on giving electrons and holes the same relaxation time.", "The undoped values hang on the overlap, and the coefficient above all on the assumption that electrons and holes have the same relaxation time. At 300, 600 and 900 K the two sets disagree even in its sign, so the bands alone don't settle it.", "The values without an axis are for grains of all orientations side by side. It can conduct under 5% as well along b as it does at best, so the coefficient there is of little use, and a few carriers of the other sign can set it.", "The highest power factor is sought among the dopings of 10¹⁷ to 10²¹ per cm³ that give the coefficient the carriers' own sign, and leave the Fermi level within 0.5 eV of the overlap. At 600 and 900 K it is still rising at one of those limits. At 300, 600 and 900 K its coefficient is under 100 μV/K in size, so the carriers' own conduction of heat would leave a poor thermoelectric."]}, "run_times": {"this_property": ["r²SCAN single point, 2 runs (6 atoms): 5 s (60 k-points) and 13 s (648 k-points) on 4 vCPUs (AMD EPYC).", "r²SCAN single point with band energies, 2 runs (6 atoms, 360 k-points): 8 s (bands at 235 k-points) and 14 s (bands at 794 k-points) on 16 vCPUs (AMD EPYC).", "r²SCAN single point with band energies, 2 runs (6 atoms, 360 k-points): 11 s (bands at 13 k-points) and 11 s (bands at 7 k-points) on 4 vCPUs (AMD EPYC).", "r²SCAN+SOC single point with band energies, 10 runs (6 atoms, 360 k-points): from 15 s (bands at 51 k-points) to 28 s (bands at 127 k-points) on 16 vCPUs (AMD EPYC), summing to 3.2 min.", "Gaussian-process model of a hybrid's correction to the bands, 4 runs: 1 to 2 s each on 4 vCPUs (AMD EPYC), summing to 6 s.", "HSE06+SOC single point with band energies, 3 runs (6 atoms, 36 k-points, light settings): from 54 s (bands at 16 k-points) to 61 s (bands at 20 k-points) on 16 vCPUs (AMD EPYC), summing to 2.9 min.", "BoltzTraP2, band interpolation and Boltzmann transport (6 atoms, 5 bands, 697 irreducible k-points): 23 s on 4 vCPUs (AMD EPYC).", "BoltzTraP2, band interpolation and search for valleys (6 atoms, 5 bands, 697 irreducible k-points): 20 s on 4 vCPUs (AMD EPYC).", "Together these used 1.8 vCPU-hours."]}}